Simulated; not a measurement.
{"formula": "Na2Ta4O11", "space_group": "R-3c", "property": "a calculation that gave no result", "of": "relaxed structure and ground state", "method": {"name": "LAK", "program": "VASP 6.6.1", "in_general": "The crystal is relaxed with density functional theory in VASP, a plane-wave PAW code, using LAK, a meta-GGA functional, with spin. DFT starts from a learned potential's guess (PET-MAD or PET-OMat) where that lies near the starting structure, and from the starting structure too where the guess goes far. A few collinear magnetic orders are tried wherever a moment survives, and the relaxation keeps the starting symmetry unless such an order lowers it. All this is at 0 K, for perfectly ordered crystals, without zero-point energy, spin–orbit coupling, a Hubbard U or long-range dispersion forces. VASP gives the energies, forces and stresses, and our own optimiser moves the atoms and the cell, with the stress corrected for the finite cutoff."}, "notes": ["Its times may leave out other runs that it had begun."], "structure": {"relaxed_in": null, "starting_structure": "a measured one from the Crystallography Open Database", "before_relaxation": {"space_group": "R-3c", "cell": {"a": 6.198, "c": 36.56}, "sites": [["Na", "12c", 0, 0, 0.1676], ["Ta", "6b", 0, 0, 0], ["Ta", "18e", 0.3661, 0, 0.25], ["O", "12c", 0, 0, 0.0939], ["O", "18e", 0.75, 0, 0.25], ["O", "36f", 0.0327, 0.2723, 0.5309]]}}, "notes_on_the_results": {"notes": ["The electrons did not reach self-consistency."]}, "run_times": {"this_calculation": ["The learned potential PET-MAD, first guess at the structure, which DFT may not use (34 atoms): 15 s on 4 vCPUs (AMD EPYC).", "VASP, LAK single point, with its SCF unconverged, 2 runs (34 atoms, 16 k-points, spin-polarised, light settings): 79 to 81 min each on 4 vCPUs (AMD EPYC).", "VASP, check of an input that wasn't run, unfinished: 2 s on 4 vCPUs (AMD EPYC).", "Together these used 11 vCPU-hours."]}}